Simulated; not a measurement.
{"step": "CH2CO* → CH2C* + O*", "face": "W(110)", "about": "Part of a network of reactions for the thermal atomic layer deposition of W on itself. The slab was cut from the crystal at rev-vdW-DF2's lattice (a = 3.172 Å), and is 6.7 Å thick, with its lowest 50% of atoms held. In rev-vdW-DF2's tests of this slab with Cl, CO and an adatom, a finer k-mesh than the energies' moved an energy of adsorption by up to 0.04 eV (2.1%), a wider cell (where the site was the same) by 0.010 eV (0.5%), and more held layers by 0.02 eV (0.8%), where the percentages are of those energies' mean size.", "method": "Plane-wave PAW DFT in our DFT code. rev-vdW-DF2 made the structures and vibrations, from starts that learned potentials proposed, and r²SCAN+rVV10, optB88-vdW and RPBE are single points on those structures. optB88-vdW is close kin to rev-vdW-DF2, so their agreement shows little, and RPBE has no dispersion, so it binds large fragments too weakly. A star marks what is adsorbed. Each fragment is alone in its cell on a clean face, where a film that grows is crowded and rough. Energies are electronic, with no zero-point energy unless they say so. The slab is W64, with its lowest 32 atoms held, in a cell of 1.14 nm² by 22.5 Å, with a dipole correction. Its k-mesh is 3×3 for structures and 3×3 for energies, which are extrapolated from a Gaussian smearing of 0.2 eV. Each energy had a search for lower electronic states. rev-vdW-DF2's also tested for a magnet, and the other methods have spin only where it found one. Wavenumbers are with the slab held still, so by the reduced mass the stretch of a bond to one of its atoms is too low, by up to about half where that atom is much the lighter. Reactants and products are each at their lowest found, and apart, from runs that aren't among those timed here. Free molecules and solids were relaxed in rev-vdW-DF2 too, in cells and meshes of their own, and each method has one cutoff for them and the slab. Atoms count as bonded within 1.22 times the sum of their covalent radii plus 0.1 Å, and hollows of different stacking aren't told apart.", "search": "The learned potential PET-MAD began 18 scans and 40 guesses with the bonds half made, and refined the lowest, which it also tried at 24 other places. Another learned potential climbed from 32 copies of the lowest tops. DFT tried 4 of the lowest paths, and a lower one may exist. Moves between sites and conformers are taken to be faster than the step. One calculator jumped between all these structures, which is the likely cause of any warning on its trajectory's energy.", "known_errors": ["Against 15 barriers of small molecules on Ru, Rh, Ir and NiAl, derived from measurements (three are those of functionals that match molecular beams, one of them RPBE), the mean absolute error was 0.41 eV (46% of the mean size) in rev-vdW-DF2, 0.50 (55%) in r²SCAN+rVV10, 0.35 (39%) in optB88-vdW and 0.16 (18%) in RPBE. On average rev-vdW-DF2 put the 7 from the gas 0.56 eV (77%) too low, the 5 splittings on the surface 0.29 eV (31%) too low and the 3 recombinations 0.28 eV (22%) too high. In rev-vdW-DF2, 29 differences between them of over 0.2 eV (0.87 on average) were 58% off, and 86% had the right sign. So rev-vdW-DF2 missed our pass mark (0.2 eV and 25%, with differences under 50% off and 85% right in sign). RPBE met it. Trends between faces are barely tested. No measured case had a halogen, a precursor or a large ligand, or was on Mo or a silicide.", "A random 162 steps were searched again on PET-MAD alone, about three times as hard and from another seed. In rev-vdW-DF2 its top was over 0.1 eV lower (about 14% of a typical barrier) in 24, and that much higher in 11. Only 10 of the lower ones were converged saddles that lead to the products, and those were at most 0.5 eV lower.", "As a test of the program alone, VASP made r²SCAN+rVV10 single points on the same structures for 1099 steps of smaller fragments without spin. Its barriers differed from our DFT code's by a mean 0.004 eV (0.6% of their mean size), and by at most 0.03."], "outcome": "The top is a saddle that was converged on DFT's forces, with a negative curvature along its mode. DFT relaxations from its two sides gave the structures before and after it. Those could stop at 0.05 eV/Å, so either may be a shelf and no true minimum.", "top_above_the_reactants_eV": {"rev-vdW-DF2": 0.35, "r²SCAN+rVV10": 0.38, "optB88-vdW": 0.33, "RPBE": 0.35, "range": "0.05 eV, 14% of their mean size (0.05 eV without RPBE)"}, "top_above_the_free_molecule_eV": {"rev-vdW-DF2": -2.64, "r²SCAN+rVV10": -2.93, "optB88-vdW": -2.59, "RPBE": -1.67, "range": "1.26 eV, 51% of their mean size (0.34 eV without RPBE)", "signs": "agree"}, "reaction_energy_eV": {"rev-vdW-DF2": -1.66, "r²SCAN+rVV10": -1.88, "optB88-vdW": -1.6, "RPBE": -1.57, "range": "0.31 eV, 18% of their mean size (0.28 eV without RPBE)", "signs": "agree"}, "rates": {"about": "By transition-state theory, at kT/h over the highest in free energy of the top and the two sides, with no tunnelling, diffusion or count of equivalent paths. Where two fragments meet, a constant is per site, and is to be multiplied by both coverages. The adsorbate's atoms vibrate harmonically on a rigid slab, with imaginary modes and those under 50 cm⁻¹ raised to that, which understates the entropy of what is loosely bound.", "°C": [200, 300, 400], "forward": {"rev-vdW-DF2_zero_point_change_to_the_top_eV": -0.06, "rev-vdW-DF2_prefactor_over_the_top_at_300_°C_per_s": "2.2e+13", "log10_rate_constant_per_s": {"rev-vdW-DF2": [10.2, 10.8, 11.3], "r²SCAN+rVV10": [9.9, 10.5, 11.0], "optB88-vdW": [10.4, 11.0, 11.4], "RPBE": [10.2, 10.8, 11.3], "range": [0.5, 0.5, 0.4], "range_without_RPBE": [0.5, 0.5, 0.4]}}, "backward": {"rev-vdW-DF2_zero_point_change_to_the_top_eV": 0.0, "rev-vdW-DF2_prefactor_over_the_top_at_300_°C_per_s": "2.2e+13", "log10_rate_constant_per_s": {"rev-vdW-DF2": [-8.1, -4.3, -1.6], "r²SCAN+rVV10": [-10.8, -6.5, -3.5], "optB88-vdW": [-7.3, -3.6, -1.1], "RPBE": [-7.1, -3.5, -0.9], "range": [3.7, 3.0, 2.6], "range_without_RPBE": [3.5, 2.9, 2.4]}}, "from_the_gas": {"about": "Of an ideal gas that is trapped at every collision, and then either leaves or takes this step, on 15 sites a nm².", "collisions_per_site_and_s_at_10_Pa": [12000.0, 11000.0, 10000.0], "log10_chance_per_collision": {"rev-vdW-DF2": [0.0, 0.0, 0.0], "r²SCAN+rVV10": [0.0, 0.0, 0.0], "optB88-vdW": [0.0, 0.0, 0.0], "RPBE": [0.0, 0.0, 0.0], "range": [0.0, 0.0, 0.0], "range_without_RPBE": [0.0, 0.0, 0.0]}}}, "in_rev-vdW-DF2": {"apart": {"CH2CO*": "C to 1 W; C to 3 W; O to 2 W", "CH2C*": "C to 3 W; C to 2 W", "O*": "O to 3 W"}, "along_the_path": {"before": {"eV_against_the_top_on_the_structures_mesh": -0.35, "parting_C4–O5_Å": 1.43, "bonded": "C to 1 W; C to 3 W; O to 2 W"}, "top": {"eV_against_the_top_on_the_structures_mesh": 0.0, "parting_C4–O5_Å": 1.87, "bonded": "C to 1 W; C to 2 W; O to 2 W"}, "after": {"eV_against_the_top_on_the_structures_mesh": -1.68, "parting_C4–O5_Å": 2.87, "bonded": "C to 1 W; C to 3 W; O to 3 W"}}, "at_the_top": {"bonds_to_the_slab_Å": {"C1–W(s)": [2.38], "C4–W(s)": [2.04, 2.23], "O5–W(s)": [2.01, 2.08]}, "own_bonds_Å": {"C1–H2": 1.09, "C1–H3": 1.09, "C1–C4": 1.4}, "bader_charge_e": -1.51, "bader_charges_e": {"C1": -0.16, "H2": 0.06, "H3": 0.06, "C4": -0.52, "O5": -0.95}, "work_function_eV": {"clean": 5.02, "with_it": 4.87}, "d_band_centre_of_the_bonded_atoms_when_clean_eV": 0.0, "largest_move_of_a_slab_atom_Å": 0.12, "wavenumbers_cm-1": "442i 99 189 241 307 369 470 546 602 821 945 1280 1403 3013 3088", "structure_Å": "C1 0.00 0.00 2.41; H2 -0.50 -0.86 2.87; H3 -0.04 0.93 2.99; C4 1.09 -0.18 1.55; O5 1.70 -1.94 1.51; W(s) -0.53 0.34 0.11; W(s) 2.31 0.43 0.03; W(s) 0.38 -2.30 0.04; W(s) 3.18 -2.26 0.08"}}, "notes": ["No barrier was sought between the gas and its adsorbed state."], "run_times": ["a search for a fragment's poses with the learned potential PET-MAD (69 atoms): 246 s on 16 vCPUs (AMD EPYC).", "a search for a step's saddles with the learned potential PET-MAD (69 atoms): 585 s on 16 vCPUs (AMD EPYC).", "rev-vdW-DF2 search for a saddle and its ends in our DFT code, with the learned potential PET-MAD choosing the steps, 2 runs (69 atoms): 656 to 1,221 s each on 16 vCPUs (AMD EPYC).", "rev-vdW-DF2 relaxation of a slab in our DFT code (64 atoms): 78 s on 16 vCPUs (Intel Xeon).", "rev-vdW-DF2 single point on a slab in our DFT code, with a search for lower electronic states, 3 runs (64 to 69 atoms): 35 to 461 s each on 16 vCPUs (AMD EPYC).", "r²SCAN+rVV10 single point on a slab in our DFT code, with a search for lower electronic states, 2 runs (64 to 69 atoms): 196 to 334 s each on 16 vCPUs (Intel Xeon).", "optB88-vdW single point on a slab in our DFT code, with a search for lower electronic states, 2 runs (64 to 69 atoms): 47 to 75 s each on 16 vCPUs (AMD EPYC).", "RPBE single point on a slab in our DFT code, with a search for lower electronic states, 2 runs (64 to 69 atoms): 36 to 41 s each on 16 vCPUs (AMD EPYC).", "searches for saddles and their ends with a learned potential, and not DFT (69 atoms): 13 s on one shared H100.", "rev-vdW-DF2 force constants of an adsorbate by finite differences in our DFT code (69 atoms): 881 s on 16 vCPUs (AMD EPYC)."]}